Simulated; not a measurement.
{"series": "Fe on Al's site in different crystals, at a charge of −1, as a scatterer of heat", "what_changes": "the host, in order of its own conductivity", "about": "These values are gathered from the members' own records, and the series may have further members that aren't given here. A pair of members is compared in the methods that have both. The methods disagree on it if two put it in opposite orders, each by more than any stated margin, and it's otherwise too close to tell if one is within that margin. Signs are counted likewise. A percentage is null where the mean size is within the margin. Agreement between methods doesn't show that they're right.", "quantities": [{"quantity": "the thermal resistivity that 1e20 defects per cm³ add at 300 K, in m K/kW", "methods_and_checks": ["Each value is from VASP's force constants in that method, our T-matrix for one defect, and phono3py's Boltzmann equation, with our own sum over the three lowest branches. HSE06 and PBEsol take part of their force constants from r²SCAN, so the three aren't independent. Scattering by free carriers is left out, and for dopants that give them the measured added resistivity is typically four times r²SCAN's. For other impurities r²SCAN's is typically off by a factor of 1.6, either way. Both missed our pass mark of 1.5. Defects nearly always lower the conductivity, so the tally of signs says little here."], "members": [{"member": "AlSb", "r²SCAN": 14.4}, {"member": "AlAs", "r²SCAN": 11.1, "HSE06": 11.4}, {"member": "AlN", "r²SCAN": 3.8}]}, {"quantity": "the fall in the conductivity, as a mean over directions, at 300 K with 1e20 defects per cm³, in per cent", "methods_and_checks": ["Each value is from VASP's force constants in that method, our T-matrix for one defect, and phono3py's Boltzmann equation, with our own sum over the three lowest branches. HSE06 and PBEsol take part of their force constants from r²SCAN, so the three aren't independent. Scattering by free carriers is left out, and for dopants that give them the measured added resistivity is typically four times r²SCAN's. For other impurities r²SCAN's is typically off by a factor of 1.6, either way. Both missed our pass mark of 1.5. Defects nearly always lower the conductivity, so the tally of signs says little here."], "members": [{"member": "AlSb", "r²SCAN": 47.4}, {"member": "AlAs", "r²SCAN": 52.6, "HSE06": 53.1}, {"member": "AlN", "r²SCAN": 56.3}]}, {"quantity": "the guest's mean stiffness against being moved alone, as a change in per cent from that of the atom that it replaces", "methods_and_checks": ["Each value is from VASP's force constants in that method, our T-matrix for one defect, and phono3py's Boltzmann equation, with our own sum over the three lowest branches. HSE06 and PBEsol take part of their force constants from r²SCAN, so the three aren't independent. Scattering by free carriers is left out, and for dopants that give them the measured added resistivity is typically four times r²SCAN's. For other impurities r²SCAN's is typically off by a factor of 1.6, either way. Both missed our pass mark of 1.5."], "members": [{"member": "AlSb", "r²SCAN": -14.0}, {"member": "AlAs", "r²SCAN": -20.0, "HSE06": -21.0}, {"member": "AlN", "r²SCAN": -55.0}]}]}